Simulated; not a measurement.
{"formula": "AuV3O9", "space_group": "C2/c", "property": "spin–orbit splittings at the band edges", "method": {"name": "r²SCAN with spin–orbit coupling", "program": "dft", "known_error": "In our tests on 11 semiconductors with no atom heavier than tellurium, r²SCAN's split-off energies were typically 5% under the measured ones (in Carrier and Wei, arXiv:cond-mat/0403409), while its gaps are usually too narrow, and its spin splittings have had only one test against measurement (Sakano et al., arXiv:1205.3005)."}, "notes": ["The bands, and so the gap, were made self-consistent with spin–orbit coupling, with no atom moved.", "The crystal has an inversion, which with time reversal keeps every level twofold, so no band's spins are split.", "Coordinates of k are in the reciprocal axes of the conventional cell.", "The remaining notes are on the crystal's structure and ground state.", "In our tests on compounds of Rh, Ir, Pd, Pt or Au with oxygen or a halogen, the gap in r²SCAN was typically 30 to 50% narrower than HSE06's, which may itself be too wide.", "With spin–orbit coupling a gap in r²SCAN is usually too narrow, so it needn't be nearer the real one than the gap without."], "structure": {"cell": {"a": 13.985, "b": 7.355, "c": 9.844, "beta": 122.24}, "sites": [["Au", "4c", 0.25, 0.25, 0], ["V", "4e", 0, 0.5008, 0.25], ["V", "8f", 0.102, 0.1388, 0.1592], ["O", "4a", 0, 0, 0], ["O", "8f", 0.049, 0.3644, 0.1568], ["O", "8f", 0.1024, 0.3692, 0.8965], ["O", "8f", 0.1334, 0.05, 0.3252], ["O", "8f", 0.2284, 0.1524, 0.1687]], "relaxed_in": "r²SCAN", "starting_structure": "a calculated one from the Alexandria database"}, "values": {"r²SCAN_gap_without_the_coupling_eV": 1.78, "r²SCAN_gap_with_the_coupling_eV": 1.67, "valence_top_at": "zone-boundary point k = (1, 0, 0)", "conduction_bottom_at": "Γ", "valence_spin_splitting_meV": 0, "valence_spin_splitting_coefficient_α_eV_Å": 0, "conduction_spin_splitting_meV": 0, "conduction_spin_splitting_coefficient_α_eV_Å": 0}, "ground_state": {"method": "r²SCAN", "program": "dft", "energy_above_hull_meV_per_atom": 46, "magnetic_order": "none"}, "notes_on_the_results": {"notes": ["Without the coupling, neither edge is a threefold level that lies clear of the other bands, so no split-off energy is given."]}, "run_times": {"this_property": ["r²SCAN+SOC single point with band energies (26 atoms, 3×3×3 k-mesh, with a search for the band edges over many further k-points): 29 s on 16 vCPUs (AMD EPYC)."]}}